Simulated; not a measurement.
{"formula": "C26H20FeN10O4S2", "space_group": "P-1", "property": "electric field gradients and quadrupole couplings", "method": {"name": "r²SCAN+rVV10", "program": "dft", "known_error": "In our tests on 74 crystals, none a known magnet or with a U, 83 quadrupole couplings lay typically 10% from the measured ones, but small ones can be far off, and in four salts with nearly degenerate d orbitals Fe's Mössbauer splittings were mostly 1.6 to 3 times too large."}, "notes": ["The gradients are for atoms at rest. Vzz is the tensor's principal value of largest size. A coupling is the size of eQVzz/h, for the isotope's tabulated quadrupole moment Q (Stone, IAEA, INDC(NDS)-0833, 2021). A site's number counts its element's sites in the structure's order.", "The gradients are those of the magnetic state, whose order, uneven filling of the orbitals or slight distortion can give a site a gradient or an asymmetry that the structure's symmetry forbids. Where it makes a site's atoms differ, the largest is given. An NQR line leaves out the hyperfine field of that order, which would split it.", "Our tests had no ²H, and no ¹⁴N in a molecule. Where water or a CH₃, NH₃ or NH₄ group turns, a measured coupling is an average, and can be far smaller.", "The remaining notes are on the crystal's structure and ground state.", "Without a U, the gap in r²SCAN+rVV10 of a compound with moments on an open d shell can be several times too narrow.", "r²SCAN+rVV10 can choose the wrong magnetic order, or give one to a crystal that really has none."], "caution": "Some of these results are doubtful; see the notes after them.", "values": {"sites": {"Fe": {"Vzz_1e21_V_per_m2": 22.0, "asymmetry": 0.38}, "C1": {"Vzz_1e21_V_per_m2": -1.92, "asymmetry": 0.88}, "C2": {"Vzz_1e21_V_per_m2": 3.18, "asymmetry": 0.54}, "C3": {"Vzz_1e21_V_per_m2": -3.2, "asymmetry": 0.57}, "C4": {"Vzz_1e21_V_per_m2": 3.19, "asymmetry": 0.71}, "C5": {"Vzz_1e21_V_per_m2": 3.92, "asymmetry": 0.18}, "C6": {"Vzz_1e21_V_per_m2": -3.3, "asymmetry": 0.65}, "C7": {"Vzz_1e21_V_per_m2": -3.2, "asymmetry": 0.2}, "C8": {"Vzz_1e21_V_per_m2": -1.95, "asymmetry": 0.89}, "C9": {"Vzz_1e21_V_per_m2": 3.3, "asymmetry": 0.65}, "C10": {"Vzz_1e21_V_per_m2": 3.43, "asymmetry": 0.74}, "C11": {"Vzz_1e21_V_per_m2": 3.09, "asymmetry": 0.03}, "C12": {"Vzz_1e21_V_per_m2": 4.22, "asymmetry": 0.21}, "C13": {"Vzz_1e21_V_per_m2": 3.18, "asymmetry": 0.1}, "O1": {"Vzz_1e21_V_per_m2": 13.1, "asymmetry": 0.11, "isotope": "17O", "quadrupole_coupling_size_MHz": 8.13, "highest_NQR_line_MHz": 2.43}, "O2": {"Vzz_1e21_V_per_m2": -12.3, "asymmetry": 0.78, "isotope": "17O", "quadrupole_coupling_size_MHz": 7.61, "highest_NQR_line_MHz": 2.09}, "N1": {"Vzz_1e21_V_per_m2": -2.76, "asymmetry": 0.06, "Vzz_axis": "towards a neighbouring C", "isotope": "14N", "quadrupole_coupling_size_MHz": 1.36, "highest_NQR_line_MHz": 1.04}, "N2": {"Vzz_1e21_V_per_m2": -7.67, "asymmetry": 0.24, "Vzz_axis": "at 59° to its shortest bond (to C)", "isotope": "14N", "quadrupole_coupling_size_MHz": 3.79, "highest_NQR_line_MHz": 3.08}, "N3": {"Vzz_1e21_V_per_m2": -8.96, "asymmetry": 0.27, "Vzz_axis": "at 60° to its shortest bond (to C)", "isotope": "14N", "quadrupole_coupling_size_MHz": 4.43, "highest_NQR_line_MHz": 3.62}, "N4": {"Vzz_1e21_V_per_m2": -8.47, "asymmetry": 0.59, "Vzz_axis": "at 40° to its shortest bond (to C)", "isotope": "14N", "quadrupole_coupling_size_MHz": 4.19, "highest_NQR_line_MHz": 3.76}, "N5": {"Vzz_1e21_V_per_m2": -9.49, "asymmetry": 0.46, "Vzz_axis": "at 39° to its shortest bond (to C)", "isotope": "14N", "quadrupole_coupling_size_MHz": 4.69, "highest_NQR_line_MHz": 4.06}, "H1": {"Vzz_1e21_V_per_m2": 2.81, "asymmetry": 0.09, "isotope": "2H", "quadrupole_coupling_size_MHz": 0.194, "highest_NQR_line_MHz": 0.15}, "H2": {"Vzz_1e21_V_per_m2": 2.75, "asymmetry": 0.07, "isotope": "2H", "quadrupole_coupling_size_MHz": 0.19, "highest_NQR_line_MHz": 0.145}, "H3": {"Vzz_1e21_V_per_m2": 3.03, "asymmetry": 0.12, "isotope": "2H", "quadrupole_coupling_size_MHz": 0.209, "highest_NQR_line_MHz": 0.164}, "H4": {"Vzz_1e21_V_per_m2": 3.26, "asymmetry": 0.11, "isotope": "2H", "quadrupole_coupling_size_MHz": 0.225, "highest_NQR_line_MHz": 0.175}, "H5": {"Vzz_1e21_V_per_m2": 2.74, "asymmetry": 0.04, "isotope": "2H", "quadrupole_coupling_size_MHz": 0.189, "highest_NQR_line_MHz": 0.144}, "H6": {"Vzz_1e21_V_per_m2": 2.8, "asymmetry": 0.06, "isotope": "2H", "quadrupole_coupling_size_MHz": 0.194, "highest_NQR_line_MHz": 0.148}, "H7": {"Vzz_1e21_V_per_m2": 2.77, "asymmetry": 0.06, "isotope": "2H", "quadrupole_coupling_size_MHz": 0.192, "highest_NQR_line_MHz": 0.147}, "H8": {"Vzz_1e21_V_per_m2": 2.89, "asymmetry": 0.05, "isotope": "2H", "quadrupole_coupling_size_MHz": 0.2, "highest_NQR_line_MHz": 0.152}, "H9": {"Vzz_1e21_V_per_m2": 2.76, "asymmetry": 0.04, "isotope": "2H", "quadrupole_coupling_size_MHz": 0.191, "highest_NQR_line_MHz": 0.145}, "H10": {"Vzz_1e21_V_per_m2": 2.74, "asymmetry": 0.06, "isotope": "2H", "quadrupole_coupling_size_MHz": 0.19, "highest_NQR_line_MHz": 0.145}, "S": {"Vzz_1e21_V_per_m2": 20.2, "asymmetry": 0.03, "isotope": "33S", "quadrupole_coupling_size_MHz": 34.0, "highest_NQR_line_MHz": 17.0}}}, "structure": {"cell": {"a": 8.126, "b": 8.455, "c": 10.272, "alpha": 85.52, "beta": 76.73, "gamma": 78.51}, "sites": [["Fe", "1a", 0, 0, 0], ["C", "2i", 0.0581, 0.3752, 0.3165], ["C", "2i", 0.0647, 0.4501, 0.1894], ["C", "2i", 0.0745, 0.7158, 0.6238], ["C", "2i", 0.1428, 0.951, 0.2582], ["C", "2i", 0.1853, 0.3875, 0.3841], ["C", "2i", 0.2108, 0.861, 0.4749], ["C", "2i", 0.2234, 0.2153, 0.787], ["C", "2i", 0.2503, 0.9452, 0.3471], ["C", "2i", 0.3097, 0.5422, 0.1964], ["C", "2i", 0.3108, 0.0926, 0.1009], ["C", "2i", 0.3135, 0.4716, 0.3225], ["C", "2i", 0.3949, 0.0184, 0.3093], ["C", "2i", 0.4248, 0.0921, 0.1831], ["O", "2i", 0.0764, 0.781, 0.4989], ["O", "2i", 0.1873, 0.7821, 0.9399], ["N", "2i", 0.1412, 0.1275, 0.8552], ["N", "2i", 0.1706, 0.0239, 0.1371], ["N", "2i", 0.1873, 0.5321, 0.131], ["N", "2i", 0.1967, 0.7521, 0.6719], ["N", "2i", 0.2851, 0.8465, 0.5758], ["H", "2i", 0.0327, 0.5559, 0.8657], ["H", "2i", 0.0299, 0.8957, 0.2844], ["H", "2i", 0.1828, 0.6837, 0.9985], ["H", "2i", 0.2013, 0.7539, 0.8465], ["H", "2i", 0.1858, 0.3313, 0.4826], ["H", "2i", 0.3309, 0.1498, 0.0019], ["H", "2i", 0.4078, 0.61, 0.1457], ["H", "2i", 0.4159, 0.481, 0.3711], ["H", "2i", 0.4807, 0.0177, 0.3759], ["H", "2i", 0.4633, 0.852, 0.8526], ["S", "2i", 0.3361, 0.336, 0.6951]], "relaxed_in": "r²SCAN+rVV10", "starting_structure": "a measured one from the Crystallography Open Database"}, "ground_state": {"method": "r²SCAN+rVV10", "program": "dft", "energy_above_hull_meV_per_atom": 267, "magnetic_order": "ferromagnetic", "kind_of_order_is_decided_in_this_method": false}, "notes_on_the_results": {"notes": ["Where the asymmetry is near 1, Vzz's sign and axis say little.", "The remaining notes are on the crystal's structure and ground state.", "Its volume ends 6% smaller than in the measured structure from which it began. The calculation leaves out thermal and zero-point expansion.", "The magnetic order is undecided, since the lowest states are too close to rank with confidence. The spins lie 8.1 Å or more apart and hardly couple, so they would be paramagnetic at all but the lowest temperatures."]}, "run_times": {"this_property": ["r²SCAN+rVV10 single point with electric field gradients, 3 runs (63 atoms, 80 k-points, spin-polarised): 3.1 to 9.3 min each on 16 vCPUs, summing to 17 min.", "r²SCAN+rVV10 single point (63 atoms, 80 k-points, spin-polarised): 3.5 min on 16 vCPUs (AMD EPYC).", "Together these used 5.5 vCPU-hours."]}}